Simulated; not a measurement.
{"formula": "CaFe2Si2", "space_group": "I4/mmm", "property": "orbital make-up of the electronic states", "method": {"name": "r²SCAN, with Löwdin's projections of the states", "program": "our DFT code", "known_error": "In our tests on 61 crystals, our DFT code and VASP agreed within 0.05 eV on a centre and 1 point on a share nine times in ten, but another choice of orbitals often changes a share by 10 to 60% of itself, and typically moves a centre by 0.1 eV, or by 0.3 for an early metal's d and 0.7 for a metal's p."}, "notes": ["Our DFT code projects the states on free atoms' orbitals, made orthogonal by Löwdin's method, and our own script averages over energy, so counts and shares are approximate.", "A shell's centre is the mean energy of the middle 80% of its filled states, over all its element's atoms, and its marks are the means around their 10% and 90% points. Its count includes its share of the bonds, so a formally empty shell has one too.", "Energies are from the Fermi level, and states are counted down to −12 eV, or −17 for Si 3p. A shell may have gaps between its marks, so its centre is a mean and needn't be a level. Weight in a distant band can pull a mark far out, and the centre too.", "Densities of states are of both spins, and are converged to about 5%, except beside narrow peaks and in dips. Those at the Fermi level are averaged over about 0.1 eV, so beside a steep edge they take in its tail.", "The rest of the states lies in shells that aren't named, such as most elements' outer s, or in no orbital, as between the atoms. Most metals' empty p shells aren't projected on, so their neighbours' counts and shares take in part of that weight.", "The empty d shell of Ca is projected on for the shares, and not for the counts.", "The d shell of Ca is wide enough to take in part of the neighbours' states, so its weight at the Fermi level can be too high.", "The remaining notes are on the crystal's structure and ground state.", "r²SCAN puts the magnetic metals Cr, Fe and Co too low in energy beside many of their compounds, so one that has been made can seem unstable, most of all where that element is among its competing phases.", "r²SCAN can give a metal moments that are too large, or that the real one lacks, and can choose the wrong order."], "caution": "The crystal's structure or ground state is in some doubt; see the notes after the results.", "structure": {"cell": {"a": 3.896, "c": 10.415}, "sites": [["Ca", "2a", 0, 0, 0], ["Fe", "4d", 0, 0.5, 0.25], ["Si", "4e", 0, 0, 0.3796]], "relaxed_in": "r²SCAN", "starting_structure": "a calculated one from the Materials Project"}, "values": {"filled_shells": {"Fe 3d": {"electrons_per_atom": 6.8, "centre_eV": -2.62, "lower_mark_eV": -4.4, "upper_mark_eV": -0.8}, "Si 3p": {"electrons_per_atom": 3.4, "centre_eV": -3.19, "lower_mark_eV": -5.9, "upper_mark_eV": -1.0}}, "states_at_the_fermi_level_per_eV_per_atom": 0.37, "mean_states_per_eV_per_atom_in_ranges_from_the_fermi_level": {"−1.5 to 0 eV": 0.66, "−0.3 to 0 eV": 0.42, "0 to 0.3 eV": 0.38, "0 to 1.5 eV": 0.74}, "shares_at_the_fermi_level_percent": {"Fe 3d": 65, "Si 3p": 17, "Ca 3d": 9, "the rest": 9}, "states_at_the_fermi_level_per_eV_per_atom_of_its_element": {"Ca 3d": 0.17, "Fe 3d": 0.59, "Si 3p": 0.15}}, "ground_state": {"method": "r²SCAN", "program": "our DFT code", "energy_above_hull_meV_per_atom": 33, "magnetic_order": "antiferromagnetic"}, "notes_on_the_results": {"notes": ["Within 1.5 eV of the Fermi level the density of states, per eV and atom and averaged over about 0.1 eV, is highest (1.17) at +1.10 eV. It stays above half of that from +0.33 to +1.48 eV. Within 1.5 eV of the Fermi level it is lowest (0.34) at +0.10 eV.", "The remaining notes are on the crystal's structure and ground state.", "In its magnetic order, a distortion strains the crystal by up to 1.4% and shifts atoms by up to 0.08 Å, which is averaged out in the structure that is given."]}, "run_times": {"this_property": ["Our DFT code, r²SCAN single point with density of states, 2 runs (10 atoms, 500 k-points, 2,916-point k-mesh for the density of states, spin-polarised): 49 to 53 s each on 16 vCPUs (AMD EPYC).", "Of these, the runs added for the analysis of the shells (methods run: r²SCAN) used 14 vCPU-minutes.", "Of these, the runs added for the analysis of the Fermi level (methods run: r²SCAN) used 13 vCPU-minutes.", "A calculation may also rest on runs that weren't added for it."]}}